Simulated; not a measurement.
{"step": "AlH3Cl* → AlH2Cl* + H*", "face": "Al₃Ta(110)", "about": "Part of a network of reactions for the thermal atomic layer deposition of Al3Ta on itself. The slab was cut from the crystal at rev-vdW-DF2's lattice (a = 3.846, c = 8.550 Å), and is 8.1 Å thick, with its lowest 57% of atoms held and Al outermost. In rev-vdW-DF2 it had the lowest surface energy of 23 endings of 9 low-index faces that aren't polar, each in its smallest cell, at chemical potentials midway between those of the film's equilibria with its two neighbouring solids. In rev-vdW-DF2's tests of this slab with Cl, CO and an adatom, a finer k-mesh than the energies' moved an energy of adsorption by up to 0.01 eV (0.7%), a wider cell (where the site was the same) by 0.01 eV (0.6%), and more held layers by 0.04 eV (2.3%), where the percentages are of those energies' mean size.", "method": "Plane-wave PAW DFT in our DFT code. rev-vdW-DF2 made the structures and vibrations, from starts that learned potentials proposed, and r²SCAN+rVV10, optB88-vdW and RPBE are single points on those structures. optB88-vdW is close kin to rev-vdW-DF2, so their agreement shows little, and RPBE has no dispersion, so it binds large fragments too weakly. A star marks what is adsorbed. Each fragment is alone in its cell on a clean face, where a film that grows is crowded and rough. Energies are electronic, with no zero-point energy unless they say so. The slab is Al66Ta18, with its lowest 48 atoms held, in a cell of 1.40 nm² by 25 Å, with a dipole correction. Its k-mesh is 2×2 shifted for structures and 3×3 for energies, which are extrapolated from a Gaussian smearing of 0.2 eV. Each energy had a search for lower electronic states. rev-vdW-DF2's also tested for a magnet, and the other methods have spin only where it found one. Wavenumbers are with the slab held still, so by the reduced mass the stretch of a bond to one of its atoms is too low, by up to about half where that atom is much the lighter. Reactants and products are each at their lowest found, and apart, from runs that aren't among those timed here. Atoms count as bonded within 1.22 times the sum of their covalent radii plus 0.1 Å, and hollows of different stacking aren't told apart.", "search": "The learned potential PET-MAD began 18 scans and 40 guesses with the bonds half made, and refined the lowest, which it also tried at 24 other places. Another learned potential climbed from 32 copies of the lowest tops. DFT tried 3 of the lowest paths, and a lower one may exist. Moves between sites and conformers are taken to be faster than the step. One calculator jumped between all these structures, which is the likely cause of any warning on its trajectory's energy.", "known_errors": ["Against 15 barriers of small molecules on Ru, Rh, Ir and NiAl, derived from measurements (three are those of functionals that match molecular beams, one of them RPBE), the mean absolute error was 0.41 eV (46% of the mean size) in rev-vdW-DF2, 0.50 (55%) in r²SCAN+rVV10, 0.35 (39%) in optB88-vdW and 0.16 (18%) in RPBE. On average rev-vdW-DF2 put the 7 from the gas 0.56 eV (77%) too low, the 5 splittings on the surface 0.29 eV (31%) too low and the 3 recombinations 0.28 eV (22%) too high. In rev-vdW-DF2, 29 differences between them of over 0.2 eV (0.87 on average) were 58% off, and 86% had the right sign. So rev-vdW-DF2 missed our pass mark (0.2 eV and 25%, with differences under 50% off and 85% right in sign). RPBE met it. Trends between faces are barely tested. No measured case had a halogen, a precursor or a large ligand, or was on Mo or a silicide.", "In all 26 whole reactions that were checked against tabulated enthalpies (of metal halides, carbonyls and RuO₄), all four methods put the way from the gaseous precursor to the film too far uphill, by a mean 1.6 to 1.9 eV a molecule (47% to 57% of the mean size). Their spread doesn't show this error, and how it's shared among the steps is unknown.", "A random 162 steps were searched again on PET-MAD alone, about three times as hard and from another seed. In rev-vdW-DF2 its top was over 0.1 eV lower (about 14% of a typical barrier) in 24, and that much higher in 11. Only 10 of the lower ones were converged saddles that lead to the products, and those were at most 0.5 eV lower.", "As a test of the program alone, VASP made r²SCAN+rVV10 single points on the same structures for 1099 steps of smaller fragments without spin. Its barriers differed from our DFT code's by a mean 0.004 eV (0.6% of their mean size), and by at most 0.03."], "outcome": "The top is a saddle that was converged on DFT's forces, with a negative curvature along its mode. DFT relaxations from its two sides gave the structures before and after it. Those could stop at 0.05 eV/Å, so either may be a shelf and no true minimum.", "top_above_the_reactants_eV": {"rev-vdW-DF2": 0.21, "r²SCAN+rVV10": 0.22, "optB88-vdW": 0.19, "RPBE": 0.14, "range": "0.08 eV, 42% of their mean size (0.03 eV without RPBE)"}, "reaction_energy_eV": {"rev-vdW-DF2": 0.11, "r²SCAN+rVV10": 0.09, "optB88-vdW": 0.09, "RPBE": 0.02, "range": "0.09 eV, of values near zero (0.02 eV without RPBE)", "signs": "too near zero to tell"}, "rates": {"about": "By transition-state theory, at kT/h over the highest in free energy of the top and the two sides, with no tunnelling, diffusion or count of equivalent paths. Where two fragments meet, a constant is per site, and is to be multiplied by both coverages. The adsorbate's atoms vibrate harmonically on a rigid slab, with imaginary modes and those under 50 cm⁻¹ raised to that, which understates the entropy of what is loosely bound.", "°C": [200, 300, 400], "forward": {"rev-vdW-DF2_zero_point_change_to_the_top_eV": -0.02, "rev-vdW-DF2_prefactor_over_the_top_at_300_°C_per_s": "2.3e+13", "log10_rate_constant_per_s": {"rev-vdW-DF2": [11.2, 11.6, 11.9], "r²SCAN+rVV10": [11.2, 11.6, 11.9], "optB88-vdW": [11.5, 11.9, 12.1], "RPBE": [12.1, 12.3, 12.5], "range": [0.9, 0.7, 0.6], "range_without_RPBE": [0.3, 0.3, 0.2]}}, "backward": {"rev-vdW-DF2_zero_point_change_to_the_top_eV": -0.03, "rev-vdW-DF2_prefactor_over_the_top_at_300_°C_per_s": "8.0e+12", "log10_rate_constant_per_s": {"rev-vdW-DF2": [12.0, 12.2, 12.4], "r²SCAN+rVV10": [11.8, 12.0, 12.2], "optB88-vdW": [12.1, 12.3, 12.4], "RPBE": [11.8, 12.1, 12.2], "range": [0.3, 0.3, 0.2], "range_without_RPBE": [0.3, 0.3, 0.2]}}}, "in_rev-vdW-DF2": {"apart": {"AlH3Cl*": "Al to 4 Al and 1 Ta; Cl to 1 Al; H to 1 Al (×3)", "AlH2Cl*": "Al to 2 Al and 1 Ta; H to 1 Al (×2)", "H*": "H to 2 Al"}, "along_the_path": {"before": {"eV_against_the_top_on_the_structures_mesh": -0.21, "parting_Al1–H4_Å": 1.86, "bonded": "Al to 4 Al and 1 Ta; Cl to 1 Al; H to 1 Al (×3)"}, "top": {"eV_against_the_top_on_the_structures_mesh": 0.0, "parting_Al1–H4_Å": 3.11, "bonded": "Al to 2 Al and 1 Ta; H to 1 Al (×3)"}, "after": {"eV_against_the_top_on_the_structures_mesh": -0.11, "parting_Al1–H4_Å": 3.5, "bonded": "Al to 2 Al and 1 Ta; H to 1 Al (×2); H to 2 Al"}}, "at_the_top": {"bonds_to_the_slab_Å": {"Al1–Al(s)": [2.62, 2.65], "Al1–Ta(s)": [2.73], "H3–Al(s)": [1.72], "H4–Al(s)": [1.66], "H5–Al(s)": [1.78]}, "own_bonds_Å": {"Al1–Cl2": 2.15, "Al1–H3": 1.8, "Al1–H5": 1.77}, "bader_charge_e": -1.64, "bader_charges_e": {"Al1": 1.57, "Cl2": -0.81, "H3": -0.84, "H4": -0.72, "H5": -0.83}, "work_function_eV": {"clean": 4.01, "with_it": 4.6}, "d_band_centre_of_the_bonded_atoms_when_clean_eV": 0.47, "largest_move_of_a_slab_atom_Å": 0.15, "wavenumbers_cm-1": "255i 40 79 169 205 214 468 500 502 669 1092 1169 1245 1380 1550", "structure_Å": "Al1 0.00 0.00 1.42; Cl2 0.52 -1.20 3.13; H3 1.11 1.38 1.73; H4 -2.26 -2.14 1.54; H5 -1.28 1.18 1.78; Ta(s) -0.06 -0.41 -1.28; Al(s) -1.51 1.72 0.09; Al(s) 1.37 1.78 0.07; Al(s) -1.45 -2.52 0.14"}}, "run_times": ["a search for a fragment's poses with the learned potential PET-MAD (89 atoms): 196 s on 16 vCPUs (Intel Xeon).", "a search for a step's saddles with the learned potential PET-MAD (89 atoms): 528 s on 16 vCPUs (Intel Xeon).", "rev-vdW-DF2 search for a saddle and its ends in our DFT code, with the learned potential PET-MAD choosing the steps, 2 runs (89 atoms): 436 to 638 s each on 16 vCPUs (AMD EPYC).", "rev-vdW-DF2 relaxation of a slab in our DFT code (84 atoms): 35 s on 16 vCPUs (AMD EPYC).", "rev-vdW-DF2 single point on a slab in our DFT code, with a search for lower electronic states, 3 runs (84 to 89 atoms): 18 to 241 s each on 16 vCPUs (AMD EPYC).", "r²SCAN+rVV10 single point on a slab in our DFT code, with a search for lower electronic states, 2 runs (84 to 89 atoms): 126 to 210 s each on 16 vCPUs (AMD EPYC, Intel Xeon).", "optB88-vdW single point on a slab in our DFT code, with a search for lower electronic states, 2 runs (84 to 89 atoms): 29 to 70 s each on 16 vCPUs (AMD EPYC, Intel Xeon).", "RPBE single point on a slab in our DFT code, with a search for lower electronic states, 2 runs (84 to 89 atoms): 28 to 49 s each on 16 vCPUs (AMD EPYC, Intel Xeon).", "searches for saddles and their ends with a learned potential, and not DFT (89 atoms): 6 s on one shared H100.", "rev-vdW-DF2 force constants of an adsorbate by finite differences in our DFT code (89 atoms): 545 s on 16 vCPUs (Intel Xeon)."]}